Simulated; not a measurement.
{"formula": "Th2N2Te", "space_group": "I4/mmm", "property": "infrared spectrum", "method": {"name": "r²SCAN, from the harmonic vibrations at Γ and the Born charges", "program": "dft", "known_error": "In our tests of r²SCAN on 200 measured infrared and Raman lines of 41 crystals, half of the frequencies were within 1.6% and nine in ten within 7%, soft ones worst, but no intensity was compared with a measurement."}, "notes": ["By symmetry, the optical modes are A1g + B1g + 2Eg, seen in Raman spectra alone; and 2A2u + 2Eu, seen in infrared spectra alone.", "Only a few kinds of bond are examined in naming a mode's motion, so it may also stretch others.", "The lines are at their harmonic, transverse frequencies. Stability away from Γ wasn't calculated. Intensities are areas, averaged over directions and for a mole of the formula as it's written. A relative one has the largest as 100, and is null where symmetry forbids the line. Brackets give the direction of the field that is absorbed. Only the main shares of the kinetic energy are given.", "The values leave out spin–orbit coupling.", "The remaining notes are on the crystal's structure and ground state.", "The gap in r²SCAN is typically 20 to 30% too narrow, by our tests.", "With spin–orbit coupling a gap in r²SCAN is usually too narrow, so it needn't be nearer the real one than the gap without."], "structure": {"cell": {"a": 4.103, "c": 13.177}, "sites": [["Th", "4e", 0, 0, 0.3364], ["N", "4d", 0, 0.5, 0.25], ["Te", "2a", 0, 0, 0]], "relaxed_in": "r²SCAN", "starting_structure": "a measured one from the Crystallography Open Database"}, "values": {"infrared_active_lines": 4, "strongest_line_cm-1": 362, "its_intensity_km_per_mol": 6288, "total_intensity_km_per_mol": 8548, "highest_polar_longitudinal_frequency_cm-1": 612, "lines": [{"frequency_cm-1": 61, "symmetry": "Eu (⊥ c)", "relative_intensity": 5, "raman_active": false, "kinetic_energy": "Te 79%, Th 20%"}, {"frequency_cm-1": 92, "symmetry": "A2u (∥ c)", "relative_intensity": 2, "raman_active": false, "kinetic_energy": "Te 79%, Th 21%"}, {"frequency_cm-1": 114, "symmetry": "Eg", "relative_intensity": null, "raman_active": true, "kinetic_energy": "Th 100%"}, {"frequency_cm-1": 182, "symmetry": "A1g", "relative_intensity": null, "raman_active": true, "kinetic_energy": "Th 100%"}, {"frequency_cm-1": 362, "symmetry": "Eu (⊥ c)", "relative_intensity": 100, "raman_active": false, "kinetic_energy": "N 95%", "motion": "stretches Th–N"}, {"frequency_cm-1": 364, "symmetry": "B1g", "relative_intensity": null, "raman_active": true, "kinetic_energy": "N 100%", "motion": "stretches Th–N"}, {"frequency_cm-1": 514, "symmetry": "A2u (∥ c)", "relative_intensity": 29, "raman_active": false, "kinetic_energy": "N 95%", "motion": "stretches Th–N"}, {"frequency_cm-1": 537, "symmetry": "Eg", "relative_intensity": null, "raman_active": true, "kinetic_energy": "N 100%", "motion": "stretches Th–N"}]}, "ground_state": {"method": "r²SCAN", "program": "dft", "energy_above_hull_meV_per_atom": 0, "magnetic_order": "none"}, "notes_on_the_results": {"notes": ["The Born charges, as means over directions and each element's atoms, are 5.66 for Th, −4.22 for N and −2.89 for Te."]}, "run_times": {"this_property": ["r²SCAN DFPT Γ-point phonons, permittivity and Born charges with their ground state (5 atoms, 147 k-points, further k-points of its own for the field's response): 43 s on 4 vCPUs (AMD EPYC)."]}}